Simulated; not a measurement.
{"title": "On δ-ZnCl₂(100), one Zn atom takes 2 CO", "sort": "ligand addition", "process": "A model of a step in thermal atomic layer etching. Materials and reagents are varied systematically, so this pair needn't be a known or workable etch.", "surface": "δ-ZnCl₂(100). The reacting atom is one of the top Zn atoms, chosen for its low coordination. It starts with 4 Cl as neighbours, of which no Cl is terminal.", "notation": "Each energy is that of its equation's right side less the left, so it's negative where energy is released. What isn't in square brackets is a gas.", "series": [{"series": "On chlorides, heavier halides and chlorinated surfaces, a metal atom takes 2 CO", "what_changes": "the surface", "here": "δ-ZnCl₂(100)"}, {"series": "On δ-ZnCl₂(100), one Zn atom takes 2 of a neutral base", "what_changes": "the ligand", "here": "CO"}, {"series": "On δ-ZnCl₂(100), one Zn atom takes one CO after another", "what_changes": "their number", "here": 2}], "method": {"slab": "The slab was cut from the crystal, at r²SCAN+rVV10's lattice, as a stoichiometric and nonpolar one whose ending the learned potential PET-MAD chose. Both its sides were relaxed in r²SCAN+rVV10 before its lowest atoms were held. For this record DFT relaxed all but the 25 held atoms of the slab's 72 (Zn₂₄Cl₄₈), in a periodic cell of 14.26 by 14.26 Å at 64° (1.82 nm²) that is 30 Å high.", "dft": "Plane-wave PAW DFT in our DFT code, with a cutoff of 570 eV (around which the plane waves fade out), the Γ point alone, Gaussian smearing of 0.02 eV and a dipole correction. Each gas is one molecule in a box, at the same cutoff. Structures were converged on r²SCAN+rVV10's own forces, to 0.03 eV/Å unless a doubt says otherwise, by our optimiser, in which a learned potential only chooses the next point. Each energy is then a single point with a search for lower electronic states, magnetic ones included. The values in HSE06-D3(BJ), rev-vdW-DF2, RPBE and ωB97M-V are such single points on r²SCAN+rVV10's structures, and not those methods' own minima or saddles. RPBE has no dispersion term, so can put a state that dispersion binds, as it does a large adsorbed molecule, far too high.", "search": "Each changed surface was searched with the potential PET-MAD-S 1.6, learned from r²SCAN without spin, with D3(BJ) added, in 528 to 960 relaxations from random starts, short hot dynamics, ligands placed anew and hops of anions. Only forms in which every ligand is whole and bonded to the reacting atom, and no other metal atom has moved by over 1.6 Å, were counted. Those counts include a deeper search, from new starts and with more moves of anions, for the surface with 2 CO on its Zn atom and the surface without its Zn atom and 2 Cl. The vacancy was also searched without the limit on moves. Molecules' shapes and spins were searched with the learned potential OrbMol-v2. DFT relaxed the lowest one or few of each, and its own lowest is given. A lower form may exist.", "crystal": "The bulk crystal is ZnCl₂ in the space group Pna2_1, relaxed in r²SCAN+rVV10, with a 4×3×4 mesh of k-points."}, "known_errors": ["This sort of step hasn't been checked against measurements on surfaces.", "A search with twice the effort and another seed led DFT to a form of one of the changed surfaces over 0.1 eV lower in 11 of 46 repeated cases (by up to 1.33 eV). Those repeats were made without any deeper search. On halides, slabs with 1.5 to 2.1 times the atoms changed 12 cases' energies by 0.076 eV on average (2.1% of their mean size), and by at most 0.22. VASP, on the same structures and where it found the same total moments, changed 26 cases' energies by 0.035 eV on average (1.3% of their mean size), and by at most 0.18. A finer k-mesh changed 24 cases' energies by 0.007 eV on average (0.2% of their mean size), and by at most 0.08.", "With two or more ligands on the atom, one search alone can miss a far lower form. ", "Molecules and crystals passed our check of the changes between like cases, against measured or tabulated enthalpies, which include the vibrations that these energies lack. r²SCAN+rVV10's mean errors, with their shares of the enthalpies' mean size, were 0.17 eV (5%) for 19 sublimations of halides, 0.10 eV (9%) for 13 gaseous dimers and adducts, 0.31 eV (33%) for 9 gas reactions that each exchange two to four F for Cl (half of it from InF₃ alone) and 0.33 eV (35%) for 4 reactions that form gaseous acetylacetonates. In the first two groups its values mostly lie above the enthalpies. On r²SCAN+rVV10's structures the four shares were 4, 8, 50 and 52% in HSE06-D3(BJ); 11, 10, 39 and 46% in rev-vdW-DF2; 43, 42, 41 and 53% in RPBE; 4, 5, 35 and 24% in ωB97M-V.", "Energies are electronic ones, extrapolated to no smearing, with no zero-point, thermal or entropy terms and no spin–orbit coupling. They hold for this slab and coverage, and the slab's size wasn't varied for this case.", "These are differences between minima. No barrier was calculated, nor any decomposition of the ligands, and each gas is the one written molecule, though some would condense or form larger ones."], "values": [{"quantity": "energy for the atom to leave with its ligands", "definition": "[the surface with 2 CO on its Zn atom] → [the surface without its Zn atom and 2 Cl] + ZnCl₂(CO)₂", "eV": {"r²SCAN+rVV10": 1.99, "HSE06-D3(BJ)": 2.01, "rev-vdW-DF2": 1.7, "RPBE": 0.27, "ωB97M-V": 1.96}, "agreement": "The 4 methods with dispersion agree on the sign, and span 0.31 eV, or 16% of r²SCAN+rVV10's value. RPBE, without dispersion, has the same sign as r²SCAN+rVV10."}, {"quantity": "energy for the atom to leave as its plain halide", "definition": "[the starting surface] → [the surface without its Zn atom and 2 Cl] + ZnCl₂", "eV": {"r²SCAN+rVV10": 2.59, "HSE06-D3(BJ)": 2.62, "rev-vdW-DF2": 2.22, "RPBE": 1.17, "ωB97M-V": 2.52}, "agreement": "The 4 methods with dispersion agree on the sign, and span 0.40 eV, or 15% of r²SCAN+rVV10's value. RPBE, without dispersion, has the same sign as r²SCAN+rVV10."}, {"quantity": "energy of the whole removal from this site", "definition": "[the starting surface] + 2 CO → [the surface without its Zn atom and 2 Cl] + ZnCl₂(CO)₂", "eV": {"r²SCAN+rVV10": 2.05, "HSE06-D3(BJ)": 2.23, "rev-vdW-DF2": 1.9, "RPBE": 1.15, "ωB97M-V": 2.25}, "agreement": "The 4 methods with dispersion agree on the sign, and span 0.35 eV, or 17% of r²SCAN+rVV10's value. RPBE, without dispersion, has the same sign as r²SCAN+rVV10."}, {"quantity": "energy of the vacancy's healing", "definition": "[the surface without its Zn atom and 2 Cl] → [the surface without its Zn atom and 2 Cl, with its other metal atoms free to change sites]", "eV": {"r²SCAN+rVV10": -0.78, "HSE06-D3(BJ)": -0.8, "rev-vdW-DF2": -0.72, "RPBE": -0.49, "ωB97M-V": -0.75}, "agreement": "The 4 methods with dispersion agree on the sign, and span 0.08 eV, or 10% of r²SCAN+rVV10's value. RPBE, without dispersion, has the same sign as r²SCAN+rVV10."}, {"quantity": "energy of the whole removal from the bulk crystal", "definition": "[one Zn atom's share of the bulk crystal] + 2 CO → ZnCl₂(CO)₂", "eV": {"r²SCAN+rVV10": 1.08, "HSE06-D3(BJ)": 1.23, "rev-vdW-DF2": 0.98, "RPBE": 0.42, "ωB97M-V": 1.29}, "agreement": "The 4 methods with dispersion agree on the sign, and span 0.31 eV, or 29% of r²SCAN+rVV10's value. RPBE, without dispersion, has the same sign as r²SCAN+rVV10."}], "notes": ["DFT gave no minimum for the Zn atom with 1 CO on it. As it relaxed the proposed forms, a ligand was no longer bonded to the reacting atom. So the values that need it aren't given.", "In the search for the surface with 2 CO on its Zn atom, the learned potential met a form 0.45 eV below its own lowest, in which a ligand was no longer bonded to the reacting atom, and which DFT didn't calculate. That form was passed over, so the state may be metastable.", "The energies of leaving and removal are to the vacancy at the atom's own site. Adding the energy of healing gives them once its neighbours have moved."], "states": {"about": "All of these are r²SCAN+rVV10's, unless a key names another method. An atom's number is its place in the cell, and a bonded neighbour is any atom within about 1.3 times the sum of the covalent radii. A slab's gap and edges are those of the whole thin slab at its k-points, surface states and underside included, so they aren't the material's own. Where a molecule has no bound empty level, its LUMO is a state of its box. The dipole is the whole cell's, and is positive where its positive end is on top. Numbers differ from state to state. Positions are those of the reacting atom, its ligands and their bonded neighbours, or of the atoms around a vacancy, with the vacuum along +z.", "each": [{"state": "the starting surface", "formula": "Zn₂₄Cl₄₈", "bonded_neighbours_Å": {"Zn21": "Cl45 2.27, Cl48 2.27, Cl63 2.29, Cl62 2.31"}, "bonds_that_tie_it_to_the_surface_Å": {"Zn21": [2.27, 2.27, 2.29, 2.31]}, "bader_charges_e": {"Zn21": 1.19}, "gap_eV": {"r²SCAN+rVV10": 3.82, "HSE06-D3(BJ)": 4.74}, "band_edges_from_the_vacuum_eV": {"r²SCAN+rVV10": {"highest_filled": -7.2, "lowest_empty": -3.38}, "HSE06-D3(BJ)": {"highest_filled": -7.83, "lowest_empty": -3.09}}, "dipole_e_Å": 0.49, "positions_Å": "Zn21 11.65 11.70 14.50; Cl45 13.78 12.43 14.23; Cl48 10.77 11.55 12.42; Cl62 10.35 13.33 15.52; Cl63 11.75 9.76 15.71"}, {"state": "the surface with 2 CO on its Zn atom", "formula": "Zn₂₄C₂O₂Cl₄₈", "other_starts_relaxed_by_dft_lie_higher_by_eV": [0.4], "bonded_neighbours_Å": {"Zn21": "C73 2.14, C75 2.31, Cl48 2.29, Cl63 2.32, Cl45 2.47"}, "bonds_that_tie_it_to_the_surface_Å": {"Zn21": [2.29, 2.32, 2.47]}, "ligands'_bonds_to_metal_atoms_Å": ["CO: C73–Zn21 2.14", "CO: C75–Zn21 2.31"], "rise_from_its_starting_place_Å": 0.65, "bader_charges_e": {"Zn21": 1.24, "C73": 1.18, "C75": 1.17, "sum over the ligands": 0.05}, "gap_eV": {"r²SCAN+rVV10": 3.58, "HSE06-D3(BJ)": 4.71}, "band_edges_from_the_vacuum_eV": {"r²SCAN+rVV10": {"highest_filled": -6.97, "lowest_empty": -3.39}, "HSE06-D3(BJ)": {"highest_filled": -7.6, "lowest_empty": -2.9}}, "dipole_e_Å": 0.7, "positions_Å": "Zn21 11.55 11.69 15.16; Cl45 13.77 12.20 14.22; Cl48 10.65 12.14 13.10; Cl63 11.92 9.54 15.95; C73 12.36 12.79 16.80; O74 12.93 13.36 17.58; C75 9.55 11.47 16.30; O76 8.69 11.30 17.01"}, {"state": "CO", "formula": "CO", "bader_charges_e": {"C1": 1.21}}, {"state": "the surface without its Zn atom and 2 Cl", "formula": "Zn₂₃Cl₄₆", "other_starts_relaxed_by_dft_lie_higher_by_eV": [0.04, 0.05, 0.1, 0.15, 0.31], "bonded_neighbours_Å": {"Cl47": "Zn15 2.44, Zn20 2.44, Zn19 2.46", "Cl44": "Zn15 2.26, Zn16 2.30", "Zn15": "Cl40 2.25, Cl41 2.26, Cl44 2.26, Cl47 2.44", "Zn19": "Cl57 2.24, Cl51 2.25, Cl55 2.25, Cl47 2.46", "Zn16": "Cl39 2.25, Cl60 2.26, Cl44 2.30, Cl59 2.32", "Zn11": "Cl38 2.26, Cl45 2.29, Cl58 2.29, Cl35 2.30", "Cl60": "Zn16 2.26, Zn9 2.28", "Zn9": "Cl33 2.26, Cl60 2.28, Cl42 2.30, Cl56 2.31"}, "gap_eV": {"r²SCAN+rVV10": 3.77, "HSE06-D3(BJ)": 4.7}, "dipole_e_Å": 0.41, "positions_Å": "Zn9 18.07 11.44 13.93; Zn11 4.97 19.63 13.51; Zn15 12.40 14.30 13.36; Zn16 15.79 14.43 14.36; Zn19 8.75 14.84 13.84; Cl44 13.97 13.02 14.37; Cl47 10.38 13.01 13.81; Cl60 17.35 13.09 15.32"}, {"state": "ZnCl₂(CO)₂", "formula": "ZnC₂O₂Cl₂", "bonded_neighbours_Å": {"Zn1": "Cl2 2.13, Cl3 2.13, C6 2.22, C4 2.22"}, "bader_charges_e": {"Zn1": 1.15, "Cl2": -0.62, "Cl3": -0.62, "C4": 1.19, "C6": 1.19}, "homo_lumo_gap_eV": {"r²SCAN+rVV10": 3.81, "HSE06-D3(BJ)": 4.93}, "positions_Å": "Zn1 7.62 8.30 7.83; Cl2 6.41 7.85 6.13; Cl3 8.25 9.87 9.12; C4 9.58 7.44 7.24; O5 10.59 7.31 6.75; C6 6.90 6.78 9.28; O7 6.24 6.23 10.01"}, {"state": "ZnCl₂", "formula": "ZnCl₂", "bonded_neighbours_Å": {"Zn1": "Cl3 2.05, Cl2 2.05"}, "bader_charges_e": {"Zn1": 1.09, "Cl3": -0.55}}, {"state": "the surface without its Zn atom and 2 Cl, with its other metal atoms free to change sites", "formula": "Zn₂₃Cl₄₆", "other_starts_relaxed_by_dft_lie_higher_by_eV": [0.44, 0.49], "bonded_neighbours_Å": {"Zn15": "Cl60 2.26, Cl59 2.27, Cl39 2.27, Cl40 2.28", "Cl60": "Zn20 2.25, Zn15 2.26", "Cl59": "Zn15 2.27, Zn19 2.27", "Zn20": "Cl60 2.25, Cl47 2.27, Cl49 2.27, Cl46 2.28", "Zn11": "Cl43 2.25, Cl45 2.27, Cl52 2.28, Cl56 2.31", "Cl45": "Zn10 2.27, Zn11 2.27", "Zn14": "Cl48 2.27, Cl38 2.28, Cl61 2.30, Cl58 2.31", "Zn10": "Cl51 2.25, Cl32 2.26, Cl45 2.27, Cl33 2.27"}, "gap_eV": {"r²SCAN+rVV10": 3.81, "HSE06-D3(BJ)": 4.74}, "dipole_e_Å": 0.57}]}, "run_times": ["r²SCAN+rVV10 relaxation in our DFT code, with the learned potential PET-MAD choosing the steps, 15 runs (69 to 76 atoms): 26 to 706 s each on 16 vCPUs (AMD EPYC, Intel Xeon).", "r²SCAN+rVV10 single point in our DFT code, with a search for lower electronic states, 15 runs (69 to 76 atoms): 45 to 238 s each on 16 vCPUs (AMD EPYC, AMD EPYC 9755, Intel Xeon, Intel Xeon 6975P-C).", "search for low forms with the learned potential PET-MAD and D3(BJ), 7 runs (69 to 76 atoms): 758 to 3,080 s each on 16 vCPUs (AMD EPYC, Intel Xeon).", "search for low forms with the learned potential PET-MAD and D3(BJ) (72 atoms): 1,075 s on 32 vCPUs (AMD EPYC).", "rev-vdW-DF2 single point in our DFT code, with a search for lower electronic states, 4 runs (69 to 76 atoms): 39 to 77 s each on 16 vCPUs (AMD EPYC, Intel Xeon).", "RPBE single point in our DFT code, with a search for lower electronic states, 4 runs (69 to 76 atoms): 20 to 78 s each on 16 vCPUs (AMD EPYC, Intel Xeon).", "HSE06-D3(BJ) single point in our DFT code, with a search for lower electronic states (72 atoms): 16 s on one H100.", "ωB97M-V single point in our DFT code, with a search for lower electronic states, 2 runs (69 to 72 atoms): 34 to 36 s each on one H200.", "HSE06-D3(BJ) single point in our DFT code, with a search for lower electronic states, 2 runs (69 to 76 atoms): 200 to 555 s each on 16 vCPUs (AMD EPYC, Intel Xeon).", "ωB97M-V single point in our DFT code, with a search for lower electronic states, 2 runs (69 to 76 atoms): 724 to 2,153 s each on 16 vCPUs (AMD EPYC, Intel Xeon).", "search for a molecule's low forms with the learned potential OrbMol-v2, 3 runs (3 to 7 atoms): 7 to 24 s each on 8 vCPUs (AMD EPYC).", "r²SCAN+rVV10 relaxation of a molecule in our DFT code, with the learned potential OrbMol-v2 choosing the steps, 3 runs (2 to 7 atoms): 11 to 43 s each on 16 vCPUs (AMD EPYC, Intel Xeon).", "r²SCAN+rVV10 single point of a molecule in our DFT code, with a search for lower electronic states, 3 runs (2 to 7 atoms): 36 to 51 s each on 8 vCPUs (AMD EPYC).", "rev-vdW-DF2 single point of a molecule in our DFT code, with a search for lower electronic states, 3 runs (2 to 7 atoms): 18 to 29 s each on 8 vCPUs (AMD EPYC).", "RPBE single point of a molecule in our DFT code, with a search for lower electronic states, 3 runs (2 to 7 atoms): 10 to 16 s each on 8 vCPUs (AMD EPYC).", "HSE06-D3(BJ) single point of a molecule in our DFT code, with a search for lower electronic states, 2 runs (2 to 3 atoms): 18 to 24 s each on 8 vCPUs (AMD EPYC).", "ωB97M-V single point of a molecule in our DFT code, with a search for lower electronic states, 2 runs (2 to 3 atoms): 72 to 92 s each on 8 vCPUs (AMD EPYC).", "HSE06-D3(BJ) single point of a molecule in our DFT code, with a search for lower electronic states (7 atoms): 8 s on one H200.", "ωB97M-V single point of a molecule in our DFT code, with a search for lower electronic states (7 atoms): 12 s on one H200.", "HSE06-D3(BJ) single point in our DFT code, with a search for lower electronic states (69 atoms): 14 s on one H200.", "r²SCAN+rVV10 single point of the bulk crystal in our DFT code, with a search for lower electronic states (12 atoms): 8 s on 16 vCPUs (AMD EPYC).", "rev-vdW-DF2 single point of the bulk crystal in our DFT code, with a search for lower electronic states (12 atoms): 7 s on 16 vCPUs (AMD EPYC).", "RPBE single point of the bulk crystal in our DFT code, with a search for lower electronic states (12 atoms): 6 s on 16 vCPUs (AMD EPYC).", "HSE06-D3(BJ) single point of the bulk crystal in our DFT code, with a search for lower electronic states (12 atoms): 15 s on one H200.", "ωB97M-V single point of the bulk crystal in our DFT code, with a search for lower electronic states (12 atoms): 20 s on one H200."]}